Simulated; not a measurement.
{"material": "amorphous Ta₀.₉Be₀.₁O₂.₀₁N₀.₂₂ on monolayer WSe₂", "family": "amorphous insulators on monolayer channels", "design": {"channel": "WSe2", "host": "Ta", "guest": "Be", "share": 0.1, "nitrogen": 0.1}, "what": "one periodic stack of amorphous Ta₀.₉Be₀.₁O₂.₀₁N₀.₂₂ and monolayer WSe₂, with two interfaces", "formula": "Be4Ta35W12H8N9O82Se24", "method": "A stack is periodic, with one perfect trigonal prismatic sheet of 12 formula units between the two faces of a film of the insulator. The film was melted and quenched alone by the learned potential PET-MAD, with every mass set to 25 u, and four hydrogens on each face, which extra anions balance (two H₂O in an oxide). Restraints kept it within 21 Å, the anions apart, and each hydrogen on an anion near its face. That potential, with D3's dispersion, laid the sheet on the film and set the stack's height. Then r²SCAN+rVV10 relaxed its atoms for up to about eight steps at Γ, and r²SCAN at one other k-point lined up the sheet and the film's middle by the potentials at their atoms. The insulator's edges are medians over 6 cells of the glass alone, which PET-MAD quenched and r²SCAN relaxed. They are from PBE0 with 1/ε∞ of exact exchange, in one snapshot of PET-MAD's zero-point and 300 K vibrations. The sheet is cut from the 2H crystal, as r²SCAN+rVV10 relaxes that. Its edges are the free sheet's in HSE06, each moved as spin–orbit coupling moves r²SCAN's. The code is our DFT code, but for the crystal, the spin–orbit shifts and the glass's ε∞, which are VASP's.", "check_against_measurements": {"summary": "This method failed its check, against 20 barriers for holes by photoemission on MoS₂ and WS₂ of one or more layers. A change of insulator was 1.31 eV off (root mean square), where 0.5 was allowed and predicting no change gives 1.28. The values were 1.0 eV off, and the worst, one each of TiO₂ and ZnO, 2.5 eV. Three changes of channel on silica were 0.95 eV off, against 0.57. Six conduction edges by internal photoemission were from 0.4 eV too low to 1.4 eV too high. These figures are from before hydrogen was tethered to the anions in the melt. The channel's gap, which the barrier for electrons subtracts, is unchecked, as are the density, the permittivity and the bonds.", "properties": {}}, "caveats": ["The barriers rest on the dipoles of the film's faces, which the potential and the assumed amount of hydrogen set, and the standard errors leave that out. The potential feels no long-range field, and nothing keeps a film unpolarised. So a stack's barriers are for the film's middle, between faces whose own can differ by 2 eV. An insulator that is grown on a sheet may meet it quite differently, and its screening of the sheet's gap isn't included.", "A stack has a gap if r²SCAN gives it over 0.3 eV at its one k-point. The others are averaged in, and the mean is unsound if they are the majority.", "By our own rule, a cell is partly crystallised if its cations' strongest Bragg peak is over half a perfect crystal's. Glassy ones have 0.15 to 0.4 of it, and some lie between.", "The hybrid's gaps of these glasses can miss those of real films by about 2 eV either way. Silica's is 9.9 eV against a measured 8.9 (Afanas'ev and Stesmans, 2000).", "The quick quench leaves defects in some films, such as molecules of water, or silicon with under four anions."], "this_stack": {"electron_barrier_ev": -0.538, "hole_barrier_ev": 3.447, "r2scan_gap_at_one_k_point_ev": 1.351}, "mean_of_all_stacks": {"electron_barrier_ev": 0.131, "hole_barrier_ev": 2.779, "percent_with_a_gap": 100.0}, "partly_crystallised": false, "strongest_bragg_peak_of_the_cations": 0.31, "closest_pair_across_without_hydrogen": {"atoms": "Se–O", "angstrom": 3.17}, "hydrogens_on_no_anion": 0, "oxygens_with_two_or_more_hydrogens": 1, "quench_ps": 14.1, "structure_from_learned_potential": {"lattice_angstrom": [[11.424, 0.0, 0.0], [-5.712, 9.894, 0.0], [0.0, 0.0, 28.368]], "sites_fractional": [["W", 0.1817, 0.6747, 0.0676], ["Se", 0.8484, 0.341, 0.0101], ["Se", 0.8487, 0.3415, 0.1271], ["W", 0.3483, 0.0082, 0.0679], ["Se", 0.0143, 0.6742, 0.0094], ["Se", 0.0157, 0.6743, 0.1267], ["W", 0.1824, 0.1752, 0.0684], ["Se", 0.8507, 0.8425, 0.0094], ["Se", 0.848, 0.8416, 0.1266], ["W", 0.3484, 0.5079, 0.0671], ["Se", 0.0165, 0.1755, 0.0099], ["Se", 0.0149, 0.1746, 0.127], ["W", 0.5158, 0.8445, 0.0662], ["Se", 0.1809, 0.5072, 0.009], ["Se", 0.1833, 0.5088, 0.1261], ["W", 0.5152, 0.342, 0.0685], ["Se", 0.1819, 0.0083, 0.0095], ["Se", 0.182, 0.0082, 0.1268], ["W", 0.6833, 0.6754, 0.0673], ["Se", 0.3491, 0.3407, 0.0095], ["Se", 0.3484, 0.3431, 0.1266], ["W", 0.8487, 0.0087, 0.068], ["Se", 0.5159, 0.6751, 0.0084], ["Se", 0.5161, 0.6788, 0.1236], ["W", 0.6823, 0.1748, 0.0683], ["Se", 0.3471, 0.8419, 0.0086], ["Se", 0.3492, 0.8414, 0.1259], ["W", 0.8482, 0.5079, 0.0685], ["Se", 0.5164, 0.1755, 0.0101], ["Se", 0.515, 0.1749, 0.1269], ["W", 0.0154, 0.8413, 0.0682], ["Se", 0.6819, 0.5073, 0.0096], ["Se", 0.6816, 0.5096, 0.1268], ["W", 0.0153, 0.3414, 0.0684], ["Se", 0.6844, 0.0111, 0.0085], ["Se", 0.6808, 0.0072, 0.1261], ["O", 0.687, 0.784, 0.5487], ["Ta", 0.9752, 0.6672, 0.6561], ["Ta", 0.9198, 0.4614, 0.5588], ["O", 0.377, 0.9167, 0.844], ["O", 0.3462, 0.5278, 0.8074], ["O", 0.4088, 0.5814, 0.536], ["O", 0.6715, 0.4601, 0.459], ["O", 0.3128, 0.485, 0.7101], ["Ta", 0.4629, 0.287, 0.7688], ["O", 0.0566, 0.3052, 0.6965], ["Ta", 0.1009, 0.3364, 0.5671], ["O", 0.884, 0.4365, 0.8182], ["O", 0.5967, 0.4367, 0.7363], ["Ta", 0.2068, 0.7878, 0.8261], ["O", 0.9762, 0.5206, 0.6878], ["O", 0.097, 0.5015, 0.5471], ["O", 0.4474, 0.3544, 0.8364], ["O", 0.3204, 0.7788, 0.5709], ["N", 0.2362, 0.3931, 0.6119], ["Ta", 0.4703, 0.4457, 0.271], ["O", 0.315, 0.4136, 0.3152], ["Ta", 0.931, 0.3397, 0.6712], ["Ta", 0.6599, 0.8608, 0.47], ["Be", 0.3493, 0.4464, 0.3675], ["O", 0.9666, 0.8999, 0.385], ["Ta", 0.8908, 0.9545, 0.5551], ["O", 0.6991, 0.4087, 0.8954], ["Ta", 0.7008, 0.2921, 0.3038], ["O", 0.0043, 0.1412, 0.5641], ["O", 0.688, 0.9536, 0.4147], ["Ta", 0.5369, 0.2554, 0.8767], ["O", 0.2373, 0.6787, 0.7879], ["O", 0.9181, 0.7658, 0.3023], ["Ta", 0.9623, 0.9748, 0.6819], ["Ta", 0.3512, 0.8004, 0.6414], ["O", 0.2159, 0.1098, 0.4949], ["O", 0.9381, 0.1739, 0.8997], ["Be", 0.1448, 0.9584, 0.5081], ["O", 0.474, 0.7267, 0.6259], ["O", 0.8067, 0.0183, 0.2241], ["N", 0.9373, 0.3312, 0.6043], ["O", 0.6359, 0.4218, 0.2765], ["O", 0.5059, 0.2049, 0.4892], ["N", 0.4703, 0.5344, 0.2201], ["Ta", 0.0452, 0.9863, 0.8053], ["O", 0.1453, 0.1477, 0.8347], ["N", 0.5877, 0.0157, 0.7547], ["Ta", 0.5759, 0.0468, 0.8252], ["O", 0.3195, 0.2615, 0.2535], ["O", 0.1356, 0.8817, 0.7947], ["O", 0.82, 0.4677, 0.3314], ["O", 0.2248, 0.97, 0.3307], ["O", 0.2652, 0.3528, 0.897], ["O", 0.7525, 0.163, 0.3364], ["O", 0.4269, 0.4119, 0.471], ["Ta", 0.6802, 0.903, 0.7648], ["O", 0.0546, 0.0366, 0.7434], ["Ta", 0.3258, 0.8026, 0.5078], ["O", 0.894, 0.4698, 0.4922], ["O", 0.0506, 0.2938, 0.2635], ["O", 0.7986, 0.6401, 0.8566], ["O", 0.4389, 0.1493, 0.7255], ["Ta", 0.4141, 0.091, 0.3515], ["O", 0.0036, 0.8994, 0.5317], ["O", 0.0903, 0.3453, 0.8248], ["N", 0.5375, 0.2016, 0.811], ["N", 0.4675, 0.9776, 0.3782], ["O", 0.4946, 0.4746, 0.3817], ["O", 0.8096, 0.9647, 0.7121], ["O", 0.1139, 0.1296, 0.6582], ["O", 0.2561, 0.644, 0.4726], ["Ta", 0.5348, 0.6496, 0.5824], ["O", 0.8707, 0.9176, 0.6206], ["Ta", 0.8806, 0.5263, 0.8694], ["O", 0.7545, 0.7608, 0.4504], ["O", 0.6141, 0.615, 0.3048], ["O", 0.051, 0.0389, 0.2675], ["Ta", 0.6044, 0.5636, 0.431], ["O", 0.8081, 0.9967, 0.5023], ["Ta", 0.9309, 0.2953, 0.8556], ["Ta", 0.3628, 0.63, 0.7497], ["O", 0.3201, 0.7223, 0.7012], ["Ta", 0.7081, 0.327, 0.4853], ["O", 0.5106, 0.6601, 0.4533], ["Ta", 0.0553, 0.9554, 0.3268], ["Ta", 0.1602, 0.2314, 0.2853], ["O", 0.6119, 0.8993, 0.8306], ["O", 0.626, 0.2921, 0.6579], ["Ta", 0.2351, 0.3222, 0.6714], ["Ta", 0.3689, 0.2242, 0.4634], ["O", 0.9952, 0.9043, 0.8757], ["Ta", 0.3088, 0.507, 0.4711], ["O", 0.7259, 0.3164, 0.5507], ["Ta", 0.2703, 0.3494, 0.828], ["O", 0.7296, 0.2017, 0.4501], ["O", 0.1243, 0.1457, 0.3456], ["O", 0.3493, 0.1685, 0.4014], ["O", 0.0684, 0.6833, 0.8698], ["O", 0.5123, 0.8864, 0.4932], ["O", 0.3786, 0.193, 0.9138], ["O", 0.4042, 0.3317, 0.67], ["Ta", 0.6544, 0.0993, 0.3912], ["Be", 0.9651, 0.3599, 0.2463], ["O", 0.7614, 0.6399, 0.3834], ["N", 0.8397, 0.8957, 0.805], ["Be", 0.8485, 0.7847, 0.4073], ["O", 0.2692, 0.4554, 0.4093], ["Ta", 0.8159, 0.811, 0.8644], ["Ta", 0.6015, 0.435, 0.6667], ["N", 0.4749, 0.9804, 0.6528], ["O", 0.9433, 0.4216, 0.9037], ["O", 0.7758, 0.1668, 0.8256], ["O", 0.5814, 0.1219, 0.8909], ["O", 0.1772, 0.3557, 0.5041], ["O", 0.7134, 0.8482, 0.9094], ["O", 0.2268, 0.8866, 0.4974], ["O", 0.6021, 0.2411, 0.3744], ["O", 0.5728, 0.5233, 0.6102], ["Ta", 0.7659, 0.5997, 0.317], ["O", 0.509, 0.1533, 0.2933], ["Ta", 0.5701, 0.1111, 0.6981], ["O", 0.9304, 0.6088, 0.5915], ["O", 0.7686, 0.2008, 0.6928], ["O", 0.0287, 0.4923, 0.2206], ["O", 0.1641, 0.7634, 0.6424], ["O", 0.9899, 0.8254, 0.6851], ["O", 0.7815, 0.5846, 0.6676], ["O", 0.8077, 0.2928, 0.2561], ["O", 0.2949, 0.2823, 0.7646], ["N", 0.5524, 0.7316, 0.747], ["H", 0.8853, 0.0212, 0.2382], ["H", 0.7943, 0.0837, 0.2415], ["H", 0.1253, 0.5408, 0.2209], ["H", 0.4898, 0.6142, 0.1999], ["H", 0.8682, 0.0912, 0.9134], ["H", 0.1771, 0.3038, 0.9115], ["H", 0.3263, 0.2398, 0.9115], ["H", 0.6435, 0.8615, 0.8951]]}, "structure_after_r2scan": {"lattice_angstrom": [[11.424, 0.0, 0.0], [-5.712, 9.894, 0.0], [0.0, 0.0, 28.368]], "sites_fractional": [["W", 0.1934, 0.698, 0.0654], ["Se", 0.8601, 0.365, 0.0074], ["Se", 0.8598, 0.3648, 0.1253], ["W", 0.3598, 0.0319, 0.0654], ["Se", 0.0257, 0.6974, 0.0068], ["Se", 0.0273, 0.6982, 0.1247], ["W", 0.1939, 0.1977, 0.0659], ["Se", 0.8611, 0.8652, 0.0067], ["Se", 0.86, 0.8649, 0.1247], ["W", 0.3594, 0.5308, 0.0654], ["Se", 0.0275, 0.1993, 0.0074], ["Se", 0.0264, 0.1977, 0.1248], ["W", 0.5269, 0.8669, 0.0646], ["Se", 0.1927, 0.5308, 0.0066], ["Se", 0.1946, 0.5324, 0.1246], ["W", 0.5272, 0.3653, 0.0659], ["Se", 0.1927, 0.031, 0.0068], ["Se", 0.1935, 0.0312, 0.1248], ["W", 0.6945, 0.6986, 0.0652], ["Se", 0.3605, 0.3645, 0.0071], ["Se", 0.3599, 0.3646, 0.1247], ["W", 0.8594, 0.0311, 0.0657], ["Se", 0.526, 0.6976, 0.0066], ["Se", 0.5276, 0.7013, 0.1227], ["W", 0.6941, 0.1984, 0.0659], ["Se", 0.359, 0.8655, 0.0061], ["Se", 0.3604, 0.8652, 0.124], ["W", 0.8598, 0.5313, 0.0661], ["Se", 0.5283, 0.199, 0.0072], ["Se", 0.5268, 0.1983, 0.1248], ["W", 0.0268, 0.8649, 0.0658], ["Se", 0.6939, 0.5314, 0.0067], ["Se", 0.6933, 0.5323, 0.1248], ["W", 0.0268, 0.3658, 0.0662], ["Se", 0.6947, 0.0333, 0.0061], ["Se", 0.6927, 0.0311, 0.1244], ["O", 0.6931, 0.765, 0.5603], ["Ta", 0.9833, 0.6627, 0.6594], ["Ta", 0.9218, 0.4534, 0.5632], ["O", 0.3652, 0.8943, 0.8478], ["O", 0.3377, 0.5236, 0.8047], ["O", 0.4152, 0.572, 0.5373], ["O", 0.6804, 0.4652, 0.4638], ["O", 0.3052, 0.4925, 0.707], ["Ta", 0.4366, 0.2667, 0.7615], ["O", 0.0536, 0.2914, 0.7029], ["Ta", 0.1, 0.3234, 0.5721], ["O", 0.8776, 0.4244, 0.8109], ["O", 0.5986, 0.4171, 0.7414], ["Ta", 0.1953, 0.7706, 0.8276], ["O", 0.9904, 0.5195, 0.6909], ["O", 0.1002, 0.4923, 0.5539], ["O", 0.4301, 0.3416, 0.8293], ["O", 0.3271, 0.7794, 0.5695], ["N", 0.2362, 0.3724, 0.6163], ["Ta", 0.4719, 0.4493, 0.2709], ["O", 0.3168, 0.41, 0.3172], ["Ta", 0.934, 0.3338, 0.6764], ["Ta", 0.654, 0.8594, 0.4652], ["Be", 0.3508, 0.4379, 0.3695], ["O", 0.9659, 0.9005, 0.3852], ["Ta", 0.8841, 0.9393, 0.5585], ["O", 0.6795, 0.3996, 0.885], ["Ta", 0.7048, 0.2978, 0.3014], ["O", 0.9943, 0.1298, 0.5655], ["O", 0.697, 0.9624, 0.4126], ["Ta", 0.5136, 0.2475, 0.8708], ["O", 0.2262, 0.671, 0.7849], ["O", 0.9191, 0.7672, 0.3027], ["Ta", 0.9639, 0.9653, 0.6874], ["Ta", 0.3572, 0.8006, 0.6405], ["O", 0.2211, 0.1055, 0.4993], ["O", 0.9254, 0.1535, 0.8897], ["Be", 0.142, 0.9519, 0.5089], ["O", 0.4676, 0.714, 0.628], ["O", 0.8051, 0.006, 0.2273], ["N", 0.9367, 0.3202, 0.6095], ["O", 0.6407, 0.4279, 0.2747], ["O", 0.513, 0.2042, 0.4899], ["N", 0.4681, 0.5433, 0.2229], ["Ta", 0.04, 0.9764, 0.8118], ["O", 0.1529, 0.1409, 0.8373], ["N", 0.5743, 0.9994, 0.7521], ["Ta", 0.5545, 0.0322, 0.8246], ["O", 0.3213, 0.2657, 0.2525], ["O", 0.1258, 0.8705, 0.7991], ["O", 0.8184, 0.4669, 0.3326], ["O", 0.2266, 0.9674, 0.3317], ["O", 0.2518, 0.3691, 0.8917], ["O", 0.7556, 0.17, 0.3351], ["O", 0.4313, 0.4069, 0.4729], ["Ta", 0.6736, 0.896, 0.7652], ["O", 0.0472, 0.0226, 0.7489], ["Ta", 0.3211, 0.7959, 0.5064], ["O", 0.9018, 0.4685, 0.4969], ["O", 0.0522, 0.2948, 0.2633], ["O", 0.7998, 0.6324, 0.8481], ["O", 0.4235, 0.126, 0.7206], ["Ta", 0.4151, 0.0913, 0.3518], ["O", 0.9995, 0.8927, 0.5316], ["O", 0.0729, 0.3227, 0.8145], ["N", 0.4917, 0.1674, 0.8069], ["N", 0.4745, 0.9816, 0.3774], ["O", 0.497, 0.468, 0.3837], ["O", 0.8085, 0.9595, 0.7135], ["O", 0.1171, 0.1206, 0.6648], ["O", 0.2518, 0.6294, 0.476], ["Ta", 0.5313, 0.6337, 0.587], ["O", 0.884, 0.9115, 0.6241], ["Ta", 0.8672, 0.5081, 0.863], ["O", 0.7532, 0.762, 0.4493], ["O", 0.613, 0.6136, 0.3078], ["O", 0.0555, 0.0392, 0.268], ["Ta", 0.6086, 0.561, 0.4321], ["O", 0.7845, 0.9729, 0.5079], ["Ta", 0.9143, 0.2759, 0.8477], ["Ta", 0.3612, 0.633, 0.7489], ["O", 0.3321, 0.7411, 0.7026], ["Ta", 0.7144, 0.3273, 0.4875], ["O", 0.5097, 0.6553, 0.4529], ["Ta", 0.059, 0.9577, 0.3275], ["Ta", 0.1622, 0.2323, 0.2843], ["O", 0.594, 0.8867, 0.8286], ["O", 0.621, 0.284, 0.6569], ["Ta", 0.2329, 0.3129, 0.6793], ["Ta", 0.371, 0.2183, 0.4659], ["O", 0.9796, 0.8919, 0.8783], ["Ta", 0.3093, 0.4965, 0.4741], ["O", 0.7304, 0.3084, 0.5526], ["Ta", 0.2546, 0.3442, 0.8255], ["O", 0.7399, 0.2084, 0.45], ["O", 0.1289, 0.147, 0.3456], ["O", 0.3484, 0.1612, 0.4042], ["O", 0.0566, 0.6588, 0.8696], ["O", 0.5037, 0.8817, 0.4869], ["O", 0.3652, 0.1899, 0.912], ["O", 0.4053, 0.3247, 0.6832], ["Ta", 0.6601, 0.1106, 0.3902], ["Be", 0.9735, 0.3683, 0.2462], ["O", 0.763, 0.6369, 0.3843], ["N", 0.8314, 0.8912, 0.807], ["Be", 0.848, 0.7836, 0.4066], ["O", 0.2705, 0.4428, 0.4125], ["Ta", 0.8005, 0.7926, 0.8638], ["Ta", 0.6066, 0.4291, 0.6718], ["N", 0.489, 0.9803, 0.6476], ["O", 0.9131, 0.3897, 0.8972], ["O", 0.7555, 0.1521, 0.8186], ["O", 0.5712, 0.1215, 0.8852], ["O", 0.1787, 0.3485, 0.5088], ["O", 0.6781, 0.8004, 0.9074], ["O", 0.2185, 0.876, 0.4958], ["O", 0.6022, 0.245, 0.3759], ["O", 0.5634, 0.506, 0.6168], ["Ta", 0.7673, 0.6012, 0.3168], ["O", 0.5108, 0.1581, 0.2942], ["Ta", 0.5659, 0.1021, 0.6975], ["O", 0.9313, 0.6014, 0.5952], ["O", 0.7673, 0.208, 0.6991], ["O", 0.0389, 0.5064, 0.2257], ["O", 0.1681, 0.7619, 0.6419], ["O", 0.9916, 0.8144, 0.6906], ["O", 0.7869, 0.5717, 0.672], ["O", 0.8131, 0.3011, 0.2545], ["O", 0.2706, 0.275, 0.7591], ["N", 0.5522, 0.7229, 0.7462], ["H", 0.8918, 0.0186, 0.2373], ["H", 0.8003, 0.0796, 0.2419], ["H", 0.1354, 0.5534, 0.2226], ["H", 0.4792, 0.6142, 0.1994], ["H", 0.8904, 0.118, 0.9207], ["H", 0.1875, 0.3339, 0.9174], ["H", 0.3037, 0.2252, 0.911], ["H", 0.6161, 0.8276, 0.8948]]}, "definitions": "The barrier for holes is the channel's valence edge less the insulator's, and that for electrons is the insulator's conduction edge less the channel's. By our own rule, the glass's valence edge passes over one filled level for every 20 anions, which in oxides usually puts it 0.2 to 0.7 eV under the highest, and with nitrogen can put it further. Its conduction edge passes over up to as many empty levels that are spread over fewer than ten atoms.", "run_times": ["r²SCAN and HSE06 on the channel in our DFT code, 2 runs (3 to 12 atoms): 24 to 45 s each on 16 vCPUs (AMD EPYC, Intel Xeon).", "melt, quench and vibrations of the glass with PET-MAD, 6 runs (97 atoms): 979 to 2,559 s each on 4 vCPUs (AMD EPYC, Intel Xeon).", "r²SCAN relaxation of the glass in our DFT code, 6 runs (97 atoms): 176 to 738 s each on 16 vCPUs (AMD EPYC, Intel Xeon).", "levels of the glass in our DFT code, once with HSE06 and twice with dielectric-dependent PBE0, 6 runs (97 atoms): 195 to 451 s each on 16 vCPUs (AMD EPYC).", "melt and quench of the film with PET-MAD, 16 runs (138 atoms): 1,253 to 2,501 s each on 4 vCPUs (AMD EPYC, Intel Xeon).", "relaxation of the sheet on the film with PET-MAD and D3, 16 runs (174 atoms): 424 to 708 s each on 4 vCPUs (AMD EPYC, Intel Xeon).", "r²SCAN+rVV10 relaxation of the stack in our DFT code, 16 runs (174 atoms): 92 to 639 s each on 16 vCPUs (AMD EPYC, Intel Xeon)."]}